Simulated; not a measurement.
{"formula": "Y(HCO2)3", "space_group": "R3m", "property": "spin–orbit splittings at the band edges", "method": {"name": "r²SCAN with spin–orbit coupling", "program": "dft", "known_error": "In our tests on 11 semiconductors with no atom heavier than tellurium, r²SCAN's split-off energies were typically 5% under the measured ones (in Carrier and Wei, arXiv:cond-mat/0403409), while its gaps are usually too narrow, and its spin splittings have had only one test against measurement (Sakano et al., arXiv:1205.3005)."}, "notes": ["The bands, and so the gap, were made self-consistent with spin–orbit coupling, with no atom moved.", "Coordinates of k are in the reciprocal axes of the conventional cell.", "The remaining notes are on the crystal's structure and ground state.", "The gap in r²SCAN is typically 20 to 30% too narrow, by our tests."], "values": {"r²SCAN_gap_without_the_coupling_eV": 4.56, "r²SCAN_gap_with_the_coupling_eV": 4.56, "valence_top_at": "zone-boundary point k = (0, 1, 0.5)", "conduction_bottom_at": "zone-boundary point k = (0, 1, 0.5)", "valence_spin_splitting_meV": 0, "conduction_spin_splitting_meV": 0}, "structure": {"cell": {"a": 10.361, "c": 3.963}, "sites": [["Y", "3a", 0, 0, 0], ["H", "9b", 0.1612, 0.8388, 0.4754], ["C", "9b", 0.1796, 0.8204, 0.2119], ["O", "9b", 0.1315, 0.8685, 0.9831], ["O", "9b", 0.2492, 0.7508, 0.1608]], "relaxed_in": "r²SCAN", "starting_structure": "a calculated one from the Materials Project"}, "ground_state": {"method": "r²SCAN", "program": "dft", "energy_above_hull_meV_per_atom": 129, "magnetic_order": "none"}, "notes_on_the_results": {"notes": ["Without the coupling, neither edge is a threefold level that lies clear of the other bands, so no split-off energy is given.", "Spins at the valence edge: the band's two branches lie within 1 meV of each other. At the zone-boundary point k = (0, 1, 0.5) the level is fourfold, or nearly, so no one linear coefficient describes it.", "Spins at the conduction edge: the band's two branches lie within 1 meV of each other. At the zone-boundary point k = (0, 1, 0.5) the level is fourfold, or nearly, so no one linear coefficient describes it."]}, "run_times": {"this_property": ["r²SCAN+SOC single point with band energies (13 atoms, 112 k-points, with a search for the band edges over many further k-points): 15 s on 16 vCPUs (AMD EPYC)."]}}